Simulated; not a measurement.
{"formula": "Y4AgInO", "space_group": "Cmcm", "property": "relaxed structure and formation energy", "method": {"name": "r²SCAN", "program": "dft", "known_error": "On alloys and other crystals with few anions or none in our tests, it missed measured formation enthalpies by 0.05 eV per atom and volumes by 1.5% on average. Its competing phases and elements may have used any of our builds. Put on one zero, their energies agreed within 0.13 meV per atom in nine of ten, but about one magnetic run in fifty ended in another state."}, "notes": ["A learned potential took the relaxation's first steps, and DFT finished it. No distortion of lower symmetry was looked for, except any that an order of spins or orbitals brings, so the crystal may be unstable against one.", "The hull is built from a list of measured and predicted phases of these elements, in the same method. Most of those were relaxed by a learned potential and then loosely by DFT, which in a few left the potential's cell as it was.", "In our tests the cohesive energies of 22 transition metals missed by 0.4 eV per atom on average, and a compound carries its elements' errors in proportion.", "The states at the Fermi level are averaged over about 0.1 eV.", "A label such as Y1 counts that element's sites, in the structure's order.", "Our list of phases has no other structure of this formula, so none was compared.", "r²SCAN puts Cu's and Ag's filled d levels too high, so such a compound's gap is typically 0.6 to 1.1 eV too narrow, and can close."], "structure": {"cell": {"a": 6.671, "b": 15.201, "c": 6.673}, "sites": [["Y", "4c", 0, 0.065, 0.25], ["Y", "4c", 0, 0.4184, 0.25], ["Y", "8d", 0.25, 0.25, 0], ["Ag", "4c", 0, 0.8788, 0.25], ["In", "4c", 0, 0.6171, 0.25], ["O", "4c", 0, 0.2567, 0.25]], "relaxed_in": "r²SCAN", "before_relaxation": {"source": "a calculated one from the Alexandria database", "space_group": "Cmcm", "cell": {"a": 6.684, "b": 15.406, "c": 6.685}, "sites": [["Y", "4c", 0, 0.0661, 0.25], ["Y", "4c", 0, 0.4187, 0.25], ["Y", "8d", 0.25, 0.25, 0], ["Ag", "4c", 0, 0.8795, 0.25], ["In", "4c", 0, 0.6161, 0.25], ["O", "4c", 0, 0.2565, 0.25]]}}, "values": {"formation_energy_eV_per_atom": -1.141, "energy_above_hull_meV_per_atom": 86, "cohesive_energy_eV_per_atom": 4.65, "band_gap_eV": 0.0, "states_at_fermi_level_per_eV_per_atom": 0.19, "unenhanced_sommerfeld_coefficient_mJ_per_K2_per_mol_of_atoms": 0.46, "density_g_per_cm3": 5.83, "volume_Å3_per_atom": 24.17, "magnetic_order": "none", "dimensions_of_bonding": 3, "is_polar": false, "nearest_neighbours_Å": {"Y–O": 2.36, "Y–Ag": 2.83, "Y–In": 3.02}, "neighbours": {"Y1": "3 Ag (1 at 2.83 and 2 at 3.44 Å), 1 O at 2.91 Å, 2 In at 3.43 Å and 4 Y at 3.67 Å", "Y2": "1 O at 2.46 Å, 3 In (1 at 3.02 and 2 at 3.38 Å), 2 Ag at 3.39 Å and 4 Y at 3.48 Å", "Y3": "2 O at 2.36 Å (180° apart), 2 Ag at 3.07 Å, 2 In at 3.11 Å and 8 Y (4 at 3.34, 2 at 3.48 and 2 at 3.67 Å)", "Ag": "9 Y at 2.83 to 3.44 Å", "In": "9 Y at 3.02 to 3.43 Å", "O": "6 Y (4 at 2.36, 1 at 2.46 and 1 at 2.91 Å) [OY₆ octahedron, uneven bonds]"}, "shortest_distances_of_other_pairs_Å": {"Ag–In": 3.98}, "lowest_mixture_of_other_formulas": [{"formula": "Y8AgIn3", "space_group": "P6_3mc", "share_of_atoms": 0.571, "formation_energy_eV_per_atom": -0.426, "structure_is_by_analogy": true}, {"formula": "Y2O3", "space_group": "Ia-3", "share_of_atoms": 0.238, "formation_energy_eV_per_atom": -3.871, "structure_is_from": "the Materials Project"}, {"formula": "YAg", "space_group": "Pm-3m", "share_of_atoms": 0.191, "formation_energy_eV_per_atom": -0.323, "structure_is_from": "the Materials Project"}], "energy_above_that_mixture_meV_per_atom": 86}, "notes_on_the_results": {"notes": ["The formation energy is relative to hcp Y (ferromagnetic in r²SCAN, unlike the real metal; the moments lower that metal by about 40 meV per Y atom), fcc Ag, tetragonal In and O₂ molecules.", "No lower state came from starting with parallel spins.", "It has no gap, as the valence and conduction bands overlap, by at least 0.21 eV."]}, "run_times": {"relaxation_and_ground_state": ["The learned potential PET-MAD, first guess at the structure, which DFT may not use (14 atoms): 12 s on 4 vCPUs (Intel Xeon).", "r²SCAN single point, 2 runs (14 atoms): 19 s (120 k-points, light settings) and 51 s (36 k-points, spin-polarised) on 4 vCPUs (Intel Xeon).", "r²SCAN single point, 3 runs (14 atoms): from 6 s (120 k-points, spin-polarised, light settings) to 8 s (288 k-points) on 16 vCPUs (AMD EPYC), summing to 21 s.", "r²SCAN relaxation (14 atoms, 120 k-points, 7 steps): 11 s on 16 vCPUs (AMD EPYC).", "r²SCAN single point with band energies, 4 runs (14 atoms, 144 k-points): from 9 s (bands at 30 k-points) to 16 s (bands at 385 k-points) on 16 vCPUs, summing to 52 s.", "Together these used 28 vCPU-minutes."]}}